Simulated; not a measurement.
{"formula": "Tl2YAcS4", "space_group": "P2/m", "property": "spin–orbit splittings at the band edges", "method": {"name": "r²SCAN with spin–orbit coupling", "program": "dft", "known_error": "In our tests on 11 semiconductors with no atom heavier than tellurium, r²SCAN's split-off energies were typically 5% under the measured ones (in Carrier and Wei, arXiv:cond-mat/0403409), while its gaps are usually too narrow, and its spin splittings have had only one test against measurement (Sakano et al., arXiv:1205.3005)."}, "notes": ["The bands, and so the gap, were made self-consistent with spin–orbit coupling, with no atom moved.", "The crystal has an inversion, which with time reversal keeps every level twofold, so no band's spins are split.", "Coordinates of k are in the reciprocal axes of the conventional cell.", "The remaining notes are on the crystal's structure and ground state.", "The gap in r²SCAN+rVV10 is typically 20 to 30% too narrow, by our tests.", "With spin–orbit coupling a gap in r²SCAN+rVV10 is usually too narrow, so it needn't be nearer the real one than the gap without."], "structure": {"cell": {"a": 7.297, "b": 4.196, "c": 7.784, "beta": 108.04}, "sites": [["Tl", "1a", 0, 0, 0], ["Tl", "1e", 0.5, 0.5, 0], ["Y", "1f", 0, 0.5, 0.5], ["Ac", "1g", 0.5, 0, 0.5], ["S", "2m", 0.2174, 0, 0.7031], ["S", "2n", 0.2432, 0.5, 0.2896]], "relaxed_in": "r²SCAN+rVV10", "starting_structure": "a calculated one from the Alexandria database"}, "values": {"r²SCAN_gap_without_the_coupling_eV": 1.94, "r²SCAN_gap_with_the_coupling_eV": 1.77, "valence_top_at": "zone-boundary point k = (0, 0, 0.5)", "conduction_bottom_at": "zone-boundary point k = (0.5, 0.5, −0.5)", "valence_spin_splitting_meV": 0, "valence_spin_splitting_coefficient_α_eV_Å": 0, "conduction_spin_splitting_meV": 0, "conduction_spin_splitting_coefficient_α_eV_Å": 0}, "ground_state": {"method": "r²SCAN+rVV10", "program": "dft", "energy_above_hull_meV_per_atom": 50, "magnetic_order": "none"}, "notes_on_the_results": {"notes": ["Without the coupling, the conduction edge at the zone-boundary point k = (0.5, 0.5, −0.5) has three levels within 474 meV. With it, the second pair of levels there lies 259 meV higher than the first, and the third 643 meV higher. The closest fit to one threefold level has a split-off energy of 324 meV. That doesn't count as a value, since they may be unrelated f levels of Ac.", "Without the coupling, the valence edge isn't a threefold level that lies clear of the other bands, so it gets no split-off energy."]}, "run_times": {"this_property": ["r²SCAN single point, 2 runs (8 atoms): 9 s (48 k-points) and 22 s (168 k-points) on 4 vCPUs (Intel Xeon).", "r²SCAN single point with band energies, 3 runs (8 atoms, 48 k-points): from 11 s (bands at 17 k-points) to 24 s (bands at 110 k-points) on 4 vCPUs (Intel Xeon), summing to 47 s.", "r²SCAN+SOC single point with band energies (8 atoms, 48 k-points, with a search for the band edges over many further k-points): 2.5 min on 16 vCPUs (Intel Xeon).", "Together these used 45 vCPU-minutes."]}}